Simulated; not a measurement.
{"formula": "La7YCo3", "space_group": "P3m1", "property": "magnetic moments under pressure", "method": {"name": "r²SCAN, from cells of slightly less and more volume with the shape and atoms relaxed, at 0 K", "program": "dft", "known_error": "In our tests of r²SCAN on three strongly magnetic metals, the net moment's fall with pressure was within 12% of the measured one in two of them, but three times too small in YFe₂, and in 29 crystals whose d ln m/d ln V was 1 or more, another meta-GGA found no magnetic order in half, and typically differed by a factor of two in the rest."}, "notes": ["The remaining notes are on the crystal's structure and ground state.", "r²SCAN puts the magnetic metals Cr, Fe and Co too low in energy beside many of their compounds, so one that has been made can seem unstable, most of all where that element is among its competing phases."], "caution": "Some of these results are doubtful; see the notes after them.", "values": {"log_moment_slope_with_log_volume": 2.91, "hydrostatic_bulk_modulus_GPa": null}, "structure": {"cell": {"a": 7.878, "c": 6.506}, "sites": [["La", "1a", 0, 0, 0], ["La", "3d", 0.4973, 0.5027, 0.0183], ["La", "3d", 0.8333, 0.1667, 0.5419], ["Y", "1b", "1/3", "2/3", 0.5486], ["Co", "3d", 0.1678, 0.8322, 0.779]], "relaxed_in": "r²SCAN", "starting_structure": "a calculated one from the Alexandria database"}, "ground_state": {"method": "r²SCAN", "program": "dft", "energy_above_hull_meV_per_atom": 110, "magnetic_order": "ferromagnetic"}, "notes_on_the_results": {"notes": ["With 2% less and more volume (steps of 0.02 in ln V), and the shape and atoms relaxed, in the same magnetic order, the pressure changes by +0.48 and −0.42 GPa, which is a bulk modulus of 22.4 GPa. Each 1% of volume changes a by 0.32% and c by 0.37%. Since layers, chains and molecules are too easily squeezed without dispersion forces, that modulus can't be trusted, and nor can a slope per GPa, so neither counts as a result.", "The integral of the spin density's size, which is 0.19 μB per atom, changes by −6.50% when squeezed and by +5.14% when stretched, so d ln m/d ln V is 2.91. The net moment changes by −0.153 and +0.134 μB per formula unit.", "Its elastic constants didn't settle whether the structure is mechanically stable, and these results are for it with its symmetry kept.", "The remaining notes are on the crystal's structure and ground state.", "DFT often gives a metal weak moments that the real one lacks, so this one's may not be real."]}, "run_times": {"this_property": ["r²SCAN relaxation in a fixed cell, 8 runs (11 atoms, 384 k-points, spin-polarised): from 4.0 min to 18 min (both of those: 4 steps) on 16 vCPUs, summing to 61 min."]}}